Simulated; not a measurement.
{"formula": "MnIrPt14", "space_group": "Amm2", "property": "orbital make-up of the electronic states", "method": {"name": "r²SCAN, with Löwdin's projections of the states", "program": "our DFT code", "known_error": "In our tests on 61 crystals, our DFT code and VASP agreed within 0.05 eV on a centre and 1 point on a share nine times in ten, but another choice of orbitals often changes a share by 10 to 60% of itself, and typically moves a centre by 0.1 eV, or by 0.3 for an early metal's d and 0.7 for a metal's p."}, "notes": ["Our DFT code projects the states on free atoms' orbitals, made orthogonal by Löwdin's method, and our own script averages over energy, so counts and shares are approximate.", "A shell's centre is the mean energy of the middle 80% of its filled states, over all its element's atoms, and its marks are the means around their 10% and 90% points. Its count includes its share of the bonds, so a formally empty shell has one too.", "Energies are from the Fermi level, and states are counted down to −12 eV. A shell may have gaps between its marks, so its centre is a mean and needn't be a level. Weight in a distant band can pull a mark far out, and the centre too.", "Densities of states are of both spins, and are converged to about 5%, except beside narrow peaks and in dips. Those at the Fermi level are averaged over about 0.1 eV, so beside a steep edge they take in its tail.", "The rest of the states lies in shells that aren't named, such as most elements' outer s, or in no orbital, as between the atoms. Most metals' empty p shells aren't projected on, so their neighbours' counts and shares take in part of that weight.", "These states are calculated without spin–orbit coupling, which would split Ir 5d and Pt 5d.", "The remaining notes are on the crystal's structure and ground state.", "r²SCAN can give a metal moments that are too large, or that the real one lacks, and can choose the wrong order."], "values": {"filled_shells": {"Mn 3d": {"electrons_per_atom": 5.5, "centre_eV": -2.88, "lower_mark_eV": -5.3, "upper_mark_eV": -1.0}, "Ir 5d": {"electrons_per_atom": 7.9, "centre_eV": -3.22, "lower_mark_eV": -6.2, "upper_mark_eV": -0.5}, "Pt 5d": {"electrons_per_atom": 8.9, "centre_eV": -3.47, "lower_mark_eV": -6.2, "upper_mark_eV": -0.7}}, "states_at_the_fermi_level_per_eV_per_atom": 1.51, "mean_states_per_eV_per_atom_in_ranges_from_the_fermi_level": {"−1.5 to 0 eV": 1.26, "−0.3 to 0 eV": 1.42, "0 to 0.3 eV": 1.31, "0 to 1.5 eV": 0.58}, "shares_at_the_fermi_level_percent": {"Pt 5d": 85, "Ir 5d": 9, "Mn 3d": 1, "the rest": 5}, "states_at_the_fermi_level_per_eV_per_atom_of_its_element": {"Mn 3d": 0.33, "Ir 5d": 2.06, "Pt 5d": 1.47}}, "structure": {"cell": {"a": 9.191, "b": 5.531, "c": 9.56}, "sites": [["Mn", "2a", 0, 0, 0], ["Ir", "2a", 0, 0, 0.4992], ["Pt", "2b", 0.5, 0, 0.1656], ["Pt", "2b", 0.5, 0, 0.6659], ["Pt", "4c", 0.2474, 0, 0.8339], ["Pt", "4c", 0.2469, 0, 0.3339], ["Pt", "4d", 0, 0.2499, 0.7521], ["Pt", "4e", 0.5, 0.25, 0.9161], ["Pt", "8f", 0.2431, 0.25, 0.0819]], "relaxed_in": "r²SCAN", "starting_structure": "a calculated one from the Alexandria database"}, "ground_state": {"method": "r²SCAN", "program": "our DFT code", "energy_above_hull_meV_per_atom": 59, "magnetic_order": "antiferromagnetic"}, "notes_on_the_results": {"notes": ["Within 1.5 eV of the Fermi level the density of states, per eV and atom and averaged over about 0.1 eV, is highest (1.51) at −0.05 eV. Within 1.5 eV of the Fermi level it is lowest (0.27) at the upper end of that range."]}, "run_times": {"this_property": ["Our DFT code, r²SCAN single point with density of states (32 atoms, 7×7×7 k-mesh, 13×13×13 k-mesh for the density of states, spin-polarised): 45 min on 16 vCPUs (Intel Xeon)."]}}